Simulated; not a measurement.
{"formula": "Hf5Rh2In4", "space_group": "Pbam", "property": "electric field gradients and quadrupole couplings", "method": {"name": "r²SCAN", "program": "dft", "known_error": "In our tests on 74 crystals, 83 quadrupole couplings of various elements lay typically 10% from the measured ones, and within 25% four times in five, though small ones can be far off."}, "notes": ["The gradients are for atoms at rest. Vzz is the tensor's principal value of largest size. A coupling is the size of eQVzz/h, for the isotope's tabulated quadrupole moment Q (Stone, IAEA, INDC(NDS)-0833, 2021). A site's number counts its element's sites in the structure's order.", "Spin–orbit coupling is left out, which can move the gradients at and beside Hf and In. In our tests it moved some heavy elements' by next to nothing, and Bi's in Bi₂Se₃ by over half."], "caution": "Some of these results are doubtful; see the notes after them.", "values": {"sites": {"Hf1": {"Vzz_1e21_V_per_m2": 16.8, "asymmetry": 0.37, "isotope": "177Hf", "quadrupole_coupling_size_MHz": 1370, "highest_NQR_line_MHz": 290}, "Hf2": {"Vzz_1e21_V_per_m2": -10.4, "asymmetry": 0.44, "isotope": "177Hf", "quadrupole_coupling_size_MHz": 851, "highest_NQR_line_MHz": 179}, "Hf3": {"Vzz_1e21_V_per_m2": 28.9, "asymmetry": 0.2, "isotope": "177Hf", "quadrupole_coupling_size_MHz": 2352, "highest_NQR_line_MHz": 502}, "Rh": {"Vzz_1e21_V_per_m2": 9.06, "asymmetry": 0.4}, "In1": {"Vzz_1e21_V_per_m2": -10.3, "asymmetry": 0.57, "Vzz_axis": "towards a neighbouring Rh", "isotope": "115In", "quadrupole_coupling_size_MHz": 192, "highest_NQR_line_MHz": 31.1}, "In2": {"Vzz_1e21_V_per_m2": -10.7, "asymmetry": 0.16, "Vzz_axis": "towards a neighbouring Rh", "isotope": "115In", "quadrupole_coupling_size_MHz": 199, "highest_NQR_line_MHz": 33.1}}}, "structure": {"cell": {"a": 7.563, "b": 17.4, "c": 3.354}, "sites": [["Hf", "2a", 0, 0, 0], ["Hf", "4g", 0.1414, 0.4196, 0], ["Hf", "4g", 0.2351, 0.7225, 0], ["Rh", "4h", 0.0549, 0.307, 0.5], ["In", "4h", 0.0561, 0.8509, 0.5], ["In", "4h", 0.1967, 0.5669, 0.5]], "relaxed_in": "r²SCAN", "starting_structure": "a measured one from the Crystallography Open Database"}, "ground_state": {"method": "r²SCAN", "program": "dft", "energy_above_hull_meV_per_atom": 0, "magnetic_order": "none"}, "notes_on_the_results": {"notes": ["By Löwdin's projections, In1's p orbital along the axis of Vzz holds 0.93 electrons, and the two across it 0.77 each on average; In2's p orbital along the axis of Vzz holds 0.92 electrons, and the two across it 0.77 each on average. These counts move charge from anions to cations, so they compare only between sites with like neighbours, and to about 0.03 electron. In our tests an imbalance of under 0.2 electron followed the gradient poorly.", "At Hf1, Hf2, Hf3 and Rh, a coarser mesh of k-points may change the gradient by up to a quarter, or by 0.04 × 10²¹ V/m² where it is small."]}, "run_times": {"this_property": ["r²SCAN single point with electric field gradients, 2 runs (22 atoms): 39 s (200 k-points) and 59 s (420 k-points) on 16 vCPUs (AMD EPYC).", "r²SCAN single point (22 atoms, 200 k-points): 59 s on 16 vCPUs (AMD EPYC).", "Together these used 42 vCPU-minutes."]}}